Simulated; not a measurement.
{"series": "Li on Ga's site in GaN, at each charge, as a scatterer of heat", "what_changes": "the charge", "about": "These values are gathered from the members' own records, and the series may have further members that aren't given here. A pair of members is compared in the methods that have both. The methods disagree on it if two put it in opposite orders, each by more than any stated margin, and it's otherwise too close to tell if one is within that margin. Signs are counted likewise. A percentage is null where the mean size is within the margin. Agreement between methods doesn't show that they're right.", "quantities": [{"quantity": "the thermal resistivity that 1e20 defects per cm³ add at 300 K, in m K/kW", "methods_and_checks": ["Each value is from VASP's force constants in that method, our T-matrix for one defect, and phono3py's Boltzmann equation, with our own sum over the three lowest branches. HSE06 and PBEsol take part of their force constants from r²SCAN, so the three aren't independent. Scattering by free carriers is left out, and for dopants that give them the measured added resistivity is typically four times r²SCAN's. For other impurities r²SCAN's is typically off by a factor of 1.6, either way. Both missed our pass mark of 1.5. Defects nearly always lower the conductivity, so the tally of signs says little here."], "members": [{"member": "a charge of 0", "note": "It's rough in HSE06, for a reason that its own record gives.", "r²SCAN": 6.67, "HSE06": 7.09}, {"member": "a charge of −2", "r²SCAN": 3.54, "HSE06": 3.33, "PBEsol": 3.67}], "agreement": {"all methods": {"on_each_member's_sign": {"agree": 2, "disagree": 0}, "on_each_pair's_order": {"agree": 1, "disagree": 0}}, "HSE06 against r²SCAN": {"on_each_member's_sign": {"agree": 2, "disagree": 0}, "on_each_pair's_order": {"agree": 1, "disagree": 0}, "mean_difference": 0.105, "mean_absolute_difference_as_percent_of_the_mean_size": 6.2, "mean_absolute_difference_in_changes_between_members_as_percent_of_their_mean_size": 20.1}}}, {"quantity": "the fall in the conductivity, as a mean over directions, at 300 K with 1e20 defects per cm³, in per cent", "methods_and_checks": ["Each value is from VASP's force constants in that method, our T-matrix for one defect, and phono3py's Boltzmann equation, with our own sum over the three lowest branches. HSE06 and PBEsol take part of their force constants from r²SCAN, so the three aren't independent. Scattering by free carriers is left out, and for dopants that give them the measured added resistivity is typically four times r²SCAN's. For other impurities r²SCAN's is typically off by a factor of 1.6, either way. Both missed our pass mark of 1.5. Defects nearly always lower the conductivity, so the tally of signs says little here."], "members": [{"member": "a charge of 0", "note": "It's rough in HSE06, for a reason that its own record gives.", "r²SCAN": 61.2, "HSE06": 62.5}, {"member": "a charge of −2", "r²SCAN": 45.5, "HSE06": 43.8, "PBEsol": 44.7}], "agreement": {"margin": 1.0, "all methods": {"on_each_member's_sign": {"agree": 2, "disagree": 0}, "on_each_pair's_order": {"agree": 1, "disagree": 0}}, "HSE06 against r²SCAN": {"on_each_member's_sign": {"agree": 2, "disagree": 0}, "on_each_pair's_order": {"agree": 1, "disagree": 0}, "mean_difference": -0.2, "mean_absolute_difference_as_percent_of_the_mean_size": 2.8, "mean_absolute_difference_in_changes_between_members_as_percent_of_their_mean_size": 19.1}}}, {"quantity": "the guest's mean stiffness against being moved alone, as a change in per cent from that of the atom that it replaces", "methods_and_checks": ["Each value is from VASP's force constants in that method, our T-matrix for one defect, and phono3py's Boltzmann equation, with our own sum over the three lowest branches. HSE06 and PBEsol take part of their force constants from r²SCAN, so the three aren't independent. Scattering by free carriers is left out, and for dopants that give them the measured added resistivity is typically four times r²SCAN's. For other impurities r²SCAN's is typically off by a factor of 1.6, either way. Both missed our pass mark of 1.5."], "members": [{"member": "a charge of 0", "note": "It's rough in HSE06, for a reason that its own record gives.", "r²SCAN": -82.0, "HSE06": -76.0}, {"member": "a charge of −2", "r²SCAN": -69.0, "HSE06": -70.0, "PBEsol": -68.0}], "agreement": {"margin": 2.0, "all methods": {"on_each_member's_sign": {"agree": 2, "disagree": 0}, "on_each_pair's_order": {"agree": 1, "disagree": 0}}, "HSE06 against r²SCAN": {"on_each_member's_sign": {"agree": 2, "disagree": 0}, "on_each_pair's_order": {"agree": 1, "disagree": 0}, "mean_difference": 2.5, "mean_absolute_difference_as_percent_of_the_mean_size": 4.6, "mean_absolute_difference_in_changes_between_members_as_percent_of_their_mean_size": 53.8}}}]}